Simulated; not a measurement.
{"formula": "CaAg2PbCl8", "space_group": "P2/m", "property": "magnetic ground state among collinear orders", "method": {"name": "r²SCAN+rVV10", "program": "dft", "known_error": "On oxides and halides that come out as metals without a U in our tests, it told rightly whether a magnet has a net moment or is an antiferromagnet in 25 of 44, and gave moments to 32 of 38 that have no magnetic order. Its competing phases and elements may have used any of our builds. Put on one zero, their energies agreed within 0.13 meV per atom in nine of ten, but about one magnetic run in fifty ended in another state."}, "notes": ["The moments are spins alone, and a site's is that within a sphere whose radius is about 0.4 of its atom's shortest bond.", "A label such as Cl1 counts that element's sites, in the structure's order.", "The values with spin–orbit coupling rest on a further run, with no atom moved and the spins started along c. All the others leave it out.", "Without a U, r²SCAN+rVV10 can turn an insulating oxide or halide with moments into a metal.", "r²SCAN+rVV10 can give a metal moments that are too large, or that the real one lacks, and can choose the wrong order."], "caution": "Some of these results are doubtful; see the notes after them.", "values": {"magnetic_order": "ferromagnetic", "kind_of_order_is_decided_in_this_method": false, "net_moment_μB_per_formula_unit": 0.51, "magnetisation_T": 0.019, "site_moments_μB": {"Ag": 0.11, "Cl1": 0.07, "Cl2": 0.06}, "spin_polarisation_at_fermi_level_percent": -32, "with_spin_orbit": {"net_spin_moment_μB_per_formula_unit": 0.44}, "without_it_on_the_same_k_points": {"net_spin_moment_μB_per_formula_unit": 0.46}, "list_of_orders": [{"order": "parallel spins", "energy_meV_per_magnetic_atom": 0}, {"order": "no moments", "energy_meV_per_magnetic_atom": 0.5}]}, "structure": {"cell": {"a": 6.122, "b": 7.919, "c": 6.443, "beta": 92.8}, "sites": [["Ag", "2i", 0, 0.2491, 0], ["Ca", "1g", 0.5, 0, 0.5], ["Pb", "1h", 0.5, 0.5, 0.5], ["Cl", "2m", 0.2281, 0, 0.1562], ["Cl", "2n", 0.2258, 0.5, 0.1626], ["Cl", "4o", 0.2616, 0.2563, 0.6659]], "relaxed_in": "r²SCAN+rVV10", "starting_structure": "a calculated one from the Alexandria database"}, "ground_state": {"method": "r²SCAN+rVV10", "program": "dft", "energy_above_hull_meV_per_atom": 67}, "notes_on_the_results": {"notes": ["By their coarse meshes of k-points, the list's energies can be several meV off.", "The polarisation is averaged over about 0.1 eV, and is negative since it favours the minority spin.", "The magnetic order is undecided, since a rougher run with opposed spins, which are slight within the atomic spheres, ended near or below parallel spins and wasn't followed up. The values are for the lowest of the other states.", "No state is clearly lower than this one, of those found from seven collinear starts. The list's distances and energies, per Ag, are from rougher runs with fewer k-points, on the structure relaxed from parallel spins. With the full k-points, and relaxed only where that promised a gain, the best other state lies 6.5 meV per Ag higher. One rougher run, whose opposed spins are slight within the atomic spheres, ended 0.8 meV per Ag below parallel spins, and isn't counted among the other states. So parallel spins may lead by less or not at all."]}}